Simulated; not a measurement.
{"formula": "YTaCo2Sb2", "space_group": "Pmn2_1", "property": "band gap", "method": {"name": "HSE06, without phonons or spin–orbit coupling, but for the values that name the coupling", "program": "dft", "known_error": "In our tests on eight compounds of Cr, Fe, Co or Ni without moments, HSE06's gap was always wider than the measured one, by 0.5 to 2.3 eV, about as much as it lay above plain r²SCAN's."}, "notes": ["The change that spin–orbit coupling makes to the gap is from HSE06 made self-consistent with it.", "Coordinates of k are in the reciprocal axes of the conventional cell.", "The remaining notes are on the crystal's structure and ground state.", "r²SCAN puts the magnetic metals Cr, Fe and Co too low in energy beside many of their compounds, so one that has been made can seem unstable, most of all where that element is among its competing phases."], "structure": {"cell": {"a": 4.288, "b": 8.696, "c": 6.112}, "sites": [["Y", "2a", 0, 0.121, 0], ["Ta", "2a", 0, 0.6199, 0.0133], ["Co", "2a", 0, 0.3911, 0.2719], ["Co", "2a", 0, 0.8445, 0.2309], ["Sb", "2a", 0, 0.1381, 0.4995], ["Sb", "2a", 0, 0.6217, 0.5173]], "relaxed_in": "r²SCAN", "starting_structure": "a calculated one from the Open Quantum Materials Database"}, "values": {"band_gap_eV": 1.37, "gap_type": "indirect, but nearly direct", "valence_top_at": "Γ", "conduction_bottom_at": "zone-boundary point k = (0.5, 0, 0)", "least_direct_gap_eV": 1.4, "least_direct_gap_at": "Γ", "band_gap_with_spin_orbit_eV": 1.34, "gap_type_with_spin_orbit": "indirect", "least_direct_gap_with_spin_orbit_eV": 1.4}, "ground_state": {"method": "r²SCAN", "program": "dft", "energy_above_hull_meV_per_atom": 86, "band_gap_eV": 1.05, "band_gap_with_spin_orbit_eV": 1.02, "magnetic_order": "none"}, "run_times": {"this_property": ["HSE06 single point with band energies (12 atoms, 105 k-points, bands at 14 k-points): 62 s on 16 vCPUs (AMD EPYC).", "HSE06 single point (12 atoms, 16 k-points): 13 s on 16 vCPUs (AMD EPYC).", "HSE06+SOC single point (12 atoms, 16 k-points): 98 s on 16 vCPUs (AMD EPYC).", "Together these used 46 vCPU-minutes."]}}